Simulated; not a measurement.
{"formula": "NdOF", "space_group": "R-3m", "property": "lattice thermal conductivity", "of": {"temperature_K": 600}, "method": {"name": "the phonons' Boltzmann equation with three-phonon, four-phonon and isotope scattering, and wave-like tunnelling between branches, on forces from r²SCAN", "program": "Our DFT code, phono3py 4.13 and FourPhonon 1.3, with our own scripts for the force constants", "known_error": "In our test of r²SCAN near 300 K on 7 crystals with such strongly damped phonons, it was typically a factor of 1.4 from the measured value, and mostly too low."}, "notes": ["The conductivity is a mean over directions, for the perfect lattice as it is at 0 K, whether or not that survives to this temperature.", "The force constants were fitted to the forces in 124 randomly displaced supercells, with Born charges found by perturbation theory in our DFT code with r²SCAN.", "The strongest bonds set the cubic forces' share, which says little of a loosely held atom.", "The carriers' medians are weighted by the heat that each mode carries, and that of the free path needn't be the product of the other two. These medians follow whichever modes still carry the heat, so more scattering can raise them.", "Branches are counted from the lowest at each wavevector.", "The phonons' mesh has 2,025 wavevectors, and a listed mode's share of the heat is that of all its equivalent wavevectors together. The modes nearest Γ also stand for the longer waves that the mesh misses, so their shares, and those of the lowest frequencies, depend on the mesh.", "Tunnelling between branches is in the conductivity, and is left out of the shares of the heat and of the medians.", "The grains' walls are taken to scatter every phonon. The values by axis within one grain have the bulk crystal's tunnelling.", "The 4f levels of Nd, which scatter phonons and hold heat in a real crystal, are left out.", "Wavevectors q are in the reciprocal axes of the conventional cell.", "Our tests of these vibrations against measurement had no crystal with a partly filled 4f shell in the core.", "The remaining notes are on the crystal's structure and ground state.", "Nd is calculated as trivalent, with its 4f electrons held in the core, so their moment and levels are left out. Its PAW file is pslibrary's, regenerated with an added f projector that was set by agreement with VASP.", "The gap in r²SCAN is usually too narrow, but the 4f levels that are left out, above all Pr's and Tb's, can really lie inside a wide gap, and make the real one narrower still."], "caution": "Some of these results are doubtful; see the notes after them.", "values": {"conductivity_W_per_m_K": 3.9, "conductivity_by_axis_W_per_m_K": {"a": 4.4, "b": 4.4, "c": 2.9}, "isotopically_pure_conductivity_W_per_m_K": 3.9, "conductivity_in_100_nm_grains_W_per_m_K": 3.0, "conductivity_by_axis_within_one_100_nm_grain_W_per_m_K": {"a": 3.4, "b": 3.4, "c": 2.2}, "frequency_below_which_heat_is_carried_in_100_nm_grains_cm-1": {"50%": 90, "90%": 214}, "percent_of_heat_by_the_lowest_three_branches_in_100_nm_grains": 65, "lattice_thermal_diffusivity_mm2_per_s": 1.5, "isochoric_heat_capacity_MJ_per_m3_K": 2.65, "heat_carriers": {"median_free_path_nm": 13, "median_speed_km_per_s": 2.9, "median_lifetime_ps": 4.3, "percent_of_heat_capacity_that_carries_half_the_heat": 1.2}, "frequency_below_which_heat_is_carried_cm-1": {"50%": 69, "90%": 182}, "percent_of_heat_by_frequency_cm-1": {"0 to 50": 39, "50 to 100": 27, "100 to 150": 19, "150 to 200": 7, "200 to 250": 2, "250 to 300": 2, "over 300": 5}, "percent_of_heat_by_branch": {"1": 23, "2": 26, "3": 24, "4": 8, "5": 8, "6": 2, "7 to 18": 9}, "modes_that_carry_the_most_heat": [{"branch": 3, "at": "q = (1/15, 0, 0)", "equivalent_wavevectors": 6, "frequency_cm-1": 37, "speed_km_per_s": 5.7, "lifetime_ps": 29, "percent_of_heat": 6.7}, {"branch": 1, "at": "q = (1/15, 0, 0)", "equivalent_wavevectors": 6, "frequency_cm-1": 20, "speed_km_per_s": 3.0, "lifetime_ps": 60, "percent_of_heat": 4.0}, {"branch": 2, "at": "q = (1/15, 0, 0)", "equivalent_wavevectors": 6, "frequency_cm-1": 20, "speed_km_per_s": 3.2, "lifetime_ps": 37, "percent_of_heat": 2.8}, {"branch": 3, "at": "q = (1/15, 0, 1/3)", "equivalent_wavevectors": 6, "frequency_cm-1": 50, "speed_km_per_s": 5.6, "lifetime_ps": 11, "percent_of_heat": 2.1}, {"branch": 2, "at": "q = (0, 1/15, 1/3)", "equivalent_wavevectors": 6, "frequency_cm-1": 28, "speed_km_per_s": 3.1, "lifetime_ps": 34, "percent_of_heat": 2.0}, {"branch": 1, "at": "q = (0, 1/15, 1/3)", "equivalent_wavevectors": 6, "frequency_cm-1": 26, "speed_km_per_s": 3.1, "lifetime_ps": 31, "percent_of_heat": 1.8}, {"branch": 2, "at": "q = (1/15, 0, 1/3)", "equivalent_wavevectors": 6, "frequency_cm-1": 25, "speed_km_per_s": 2.9, "lifetime_ps": 31, "percent_of_heat": 1.6}, {"branch": 3, "at": "q = (0, 0, 1/3)", "equivalent_wavevectors": 2, "frequency_cm-1": 31, "speed_km_per_s": 5.5, "lifetime_ps": 22, "percent_of_heat": 1.5}], "heat_capacity_weighted_anharmonic_linewidth_percent_of_frequency": 4.8, "cubic_forces_at_classical_thermal_displacements_percent_of_harmonic": 22, "four_phonon_percent_of_heat_carrying_phonons_scattering": 9, "tunnelling_percent_of_conductivity": 9}, "structure": {"cell": {"a": 3.967, "c": 19.748}, "sites": [["Nd", "6c", 0, 0, 0.242], ["O", "6c", 0, 0, 0.1216], ["F", "6c", 0, 0, 0.3698]], "relaxed_in": "r²SCAN", "starting_structure": "a measured one from the Crystallography Open Database"}, "ground_state": {"method": "r²SCAN", "program": "our DFT code", "energy_above_hull_meV_per_atom": 0, "magnetic_order_without_4f_moments": "none"}, "notes_on_the_results": {"notes": ["The conductivity would be 10% higher without four-phonon scattering, and unchanged in the relaxation-time approximation.", "Our own correction for the longest sound waves, which phono3py's mesh samples poorly, gives 11% of the conductivity.", "Tunnelling isn't calculated again for the mean values without four-phonon scattering, with one isotope of each element and in grains, but is held at 0.36 W/(m K).", "By the fitted force constants, the lowest optical mode at Γ is 103 cm⁻¹, moving the atoms mostly perpendicular to c, with 96% of its kinetic energy on Nd; and the lowest mode of the waves that double the cell, at q = (0, 0, 3/2), is 58 cm⁻¹, moving the atoms mostly perpendicular to c, with 89% of its kinetic energy on Nd.", "At 600 K its phonons are strongly damped. Heat then also shifts their frequencies, which is left out, and can change the value by a third or more.", "A separate calculation of its harmonic spectrum, by frozen waves, found no imaginary mode at its own wavevectors."]}, "run_times": {"this_property": ["Drawing of randomly displaced supercells: 1 s on 4 vCPUs (Intel Xeon).", "Our DFT code, r²SCAN single point, 128 runs: from 4 s (18 atoms, 2×2×2 k-mesh) to 22 s (30 atoms, 12 k-points) on 4 vCPUs (AMD EPYC), summing to 26 min.", "Our DFT code, r²SCAN DFPT permittivity and Born charges with their ground state (6 atoms, 108 k-points): 31 s on 4 vCPUs (AMD EPYC).", "phono3py and FourPhonon, phonon Boltzmann transport with three-phonon scattering and randomly sampled four-phonon processes, after a fit of force constants to given forces (6 atoms, 2,025 three-phonon q-points): 2.3 min on 16 vCPUs (Intel Xeon).", "Together these used 2.4 vCPU-hours."]}}